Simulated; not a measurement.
{"formula": "AgIn5Te4Se4", "space_group": "P-42m", "property": "effective masses", "method": {"name": "r²SCAN+rVV10 without spin–orbit coupling or phonons, as the bare bands' conductivity masses, averaged over each edge's carriers at 300 K", "program": "The DFT code and BoltzTraP2 26.3.1"}, "notes": ["A carrier's mass is the harmonic mean over directions.", "The distance to the next band is the least at one k-point, among the states within 0.1 eV of the edge.", "Spin–orbit coupling splits a degenerate valence top, and can make the holes' density-of-states mass lighter.", "The remaining notes are on the crystal's structure and ground state.", "r²SCAN+rVV10 puts Cu's and Ag's filled d levels too high, so such a compound's gap is typically 0.6 to 1.1 eV too narrow, and can close."], "caution": "Some of these results are doubtful; see the notes after them.", "values": {"electron_mass_mₑ": 0.12, "electron_masses_by_direction_mₑ": {"in the ab plane": 0.12, "along c": 0.14}, "electron_density_of_states_mass_mₑ": 0.11, "effective_density_of_conduction_states_at_300_K_per_cm3": 9.4e+17, "conduction_bottom_at": "Γ", "distance_to_the_next_conduction_band_eV": 0.89, "hole_mass_mₑ": 0.89, "hole_masses_by_direction_mₑ": {"in the ab plane": 0.61, "along c": 13}, "hole_density_of_states_mass_mₑ": 3.5, "effective_density_of_valence_states_at_300_K_per_cm3": 1.6e+20, "valence_top_at": "A", "distance_to_the_next_valence_band_eV": 0.0}, "structure": {"cell": {"a": 6.08, "c": 11.983}, "sites": [["Ag", "1a", 0, 0, 0], ["In", "1b", 0.5, 0.5, 0.5], ["In", "4m", 0, 0.5, 0.2634], ["Te", "4n", 0.2735, 0.2735, 0.1215], ["Se", "4n", 0.2318, 0.2318, 0.6023]], "relaxed_in": "r²SCAN+rVV10", "starting_structure": "a calculated one, made by putting other elements into a structure from the Materials Project or the Crystallography Open Database and relaxing it with the learned potential PET-OMat"}, "ground_state": {"method": "r²SCAN+rVV10", "program": "dft", "energy_above_hull_meV_per_atom": 11, "magnetic_order": "none"}, "notes_on_the_results": {"notes": ["Two bands meet at the valence top, to within 5 meV.", "The gap of these bands, 0.33 eV, is well under HSE06's with spin–orbit coupling, 0.72, so a light band's mass is probably too light."], "on_the_method": {"known_error": "These bands' gap is far from HSE06's, which our tests don't cover, and a light band's mass can then be off by a factor of two or more."}}, "run_times": {"this_property": ["r²SCAN+rVV10 single point with band energies, 6 runs (14 atoms, 75 k-points): from 15 s (bands at 24 k-points) to 81 s (bands at 320 k-points) on 16 vCPUs (AMD EPYC), summing to 5.2 min.", "r²SCAN+rVV10 single point with band energies (14 atoms, 75 k-points, bands at 1 k-point): 29 s on 4 vCPUs (AMD EPYC).", "BoltzTraP2, band interpolation and Boltzmann transport (14 atoms, 4 bands, 606 irreducible k-points): 9 s on 4 vCPUs (AMD EPYC).", "Together these used 85 vCPU-minutes."]}}